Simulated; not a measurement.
{"formula": "InIrCl6", "space_group": "C2", "property": "orbital make-up of the electronic states", "method": {"name": "r²SCAN+rVV10, with Löwdin's projections of the states", "program": "our DFT code", "known_error": "In our tests on 61 crystals, our DFT code and VASP agreed within 0.05 eV on a centre and 1 point on a share nine times in ten, but another choice of orbitals often changes a share by 10 to 60% of itself, and typically moves a centre by 0.1 eV, or by 0.3 for an early metal's d and 0.7 for a metal's p."}, "notes": ["Our DFT code projects the states on free atoms' orbitals, made orthogonal by Löwdin's method, and our own script averages over energy, so counts and shares are approximate.", "A shell's centre is the mean energy of the middle 80% of its filled states, over all its element's atoms, and its marks are the means around their 10% and 90% points. Its count includes its share of the bonds, so a formally empty shell has one too.", "Energies are from the valence-band top, and states are counted down to −12 eV, or −17 for In 5s, In 5p and Cl 3p. A shell may have gaps between its marks, so its centre is a mean and needn't be a level. Weight in a distant band can pull a mark far out, and the centre too.", "The shares of the highest filled and the lowest empty state are means over any states that are degenerate with them. Those within 0.3 eV can differ, since a flatter band nearby can outweigh that state.", "The rest of the states lies in shells that aren't named, such as most elements' outer s, or in no orbital, as between the atoms. Most metals' empty p shells aren't projected on, so their neighbours' counts and shares take in part of that weight.", "These states are calculated without spin–orbit coupling, which would split In 5p and Ir 5d.", "The remaining notes are on the crystal's structure and ground state.", "In our tests on compounds of Rh, Ir, Pd, Pt or Au with oxygen or a halogen, the gap in r²SCAN+rVV10 was typically 30 to 50% narrower than HSE06's, which may itself be too wide."], "structure": {"cell": {"a": 6.257, "b": 10.801, "c": 6.09, "beta": 109.47}, "sites": [["In", "2a", 0, 0, 0], ["Ir", "2a", 0, 0.3334, 0], ["Cl", "4c", 0.2243, 0.1783, 0.2385], ["Cl", "4c", 0.2317, 0.3358, 0.7663], ["Cl", "4c", 0.2338, 0.4858, 0.2367]], "relaxed_in": "r²SCAN+rVV10", "starting_structure": "a calculated one from the Open Quantum Materials Database"}, "values": {"filled_shells": {"In 5s": {"electrons_per_atom": 0.9, "centre_eV": -6.99, "lower_mark_eV": -15.9, "upper_mark_eV": -2.2}, "In 5p": {"electrons_per_atom": 1.4, "centre_eV": null, "lower_mark_eV": null, "upper_mark_eV": -2.6}, "Ir 5d": {"electrons_per_atom": 7.4, "centre_eV": -2.27, "lower_mark_eV": -5.2, "upper_mark_eV": -0.2}, "Cl 3p": {"electrons_per_atom": 5.3, "centre_eV": -3.21, "lower_mark_eV": -5.4, "upper_mark_eV": -1.4}}, "shares_within_0.3_eV_of_the_valence_band_top_percent": {"Ir 5d": 61, "Cl 3p": 37, "In 5p": 1, "the rest": 1}, "shares_within_0.3_eV_of_the_conduction_band_bottom_percent": {"Ir 5d": 51, "Cl 3p": 39, "In 5p": 2, "In 5s": 1, "the rest": 7}, "shares_of_the_highest_filled_state_percent": {"Ir 5d": 57, "Cl 3p": 42, "In 5p": 1, "the rest": 1}, "shares_of_the_lowest_empty_state_percent": {"Ir 5d": 54, "Cl 3p": 36, "In 5p": 3, "the rest": 8}}, "ground_state": {"method": "r²SCAN+rVV10", "program": "our DFT code", "energy_above_hull_meV_per_atom": 0, "magnetic_order": "none"}, "notes_on_the_results": {"notes": ["Part of In 5p lies far down, among the s bands, which pull its lower mark down to −15.8 eV, and can pull its centre too, which comes out at −8.85 eV, so neither is given as a value."]}, "run_times": {"this_property": ["Our DFT code, r²SCAN+rVV10 single point with density of states (8 atoms, 5×5×5 k-mesh, 1,210-point k-mesh for the density of states): 23 s on 16 vCPUs (AMD EPYC)."]}}